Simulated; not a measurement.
{"formula": "V2O3F3", "space_group": "Cm", "property": "magnetic ordering temperature, exchange couplings and magnons", "method": {"name": "r²SCAN+U+rVV10 (U = 1 eV on V) fit to collinear orders' energies, with a classical Monte Carlo", "program": "The DFT code and UppASD 6.0.2", "known_error": "On oxides and fluorides with a U it was mostly too low, and came within a quarter of the measured ordering temperature for 7 of 9 in our first test but only 1 of 11 in a second, where it gave 0.1 to 2 times the measured one, and it was far too high for a ferromagnetic iodide."}, "notes": ["These values belong to the calculated collinear order, which may well not be the real one, and another order would have others.", "The couplings are from the energies of collinear orders, with the relaxed crystal held. 20 runs were made, in cells of up to 32 atoms. The k-meshes have 24 to 60 points.", "The magnons are from linear spin-wave theory without anisotropy.", "The Curie–Weiss temperature is much rougher than an ordering temperature, and can have the wrong sign where couplings compete.", "A coupling's neighbours are the number of such pairs that an atom of its first site has, on average.", "With the same couplings, quantum spins S would have mean-field and Curie–Weiss temperatures (S + 1)/S times as large as these classical ones.", "With a U the couplings and magnons may still be too strong. Classical spins order too low, which can hide that in the temperature.", "An element's sites are numbered as they come in the structure.", "The remaining notes are on the crystal's structure and ground state.", "r²SCAN+U+rVV10 can choose the wrong magnetic order, or give one to a crystal that really has none.", "A U can give moments to a compound with one d electron that really has none, as it does the metal SrVO₃, and VO₂, whose ions really pair."], "caution": "The crystal's structure or ground state is in some doubt; see the notes after the results.", "values": {"neel_temperature_K": 5.9, "mean_field_temperature_K": 8.5, "curie_weiss_temperature_K": 5.9, "model_keeps_the_order": true, "magnon_bandwidth_meV": 8.2, "fastest_magnon_speed_km_per_s": 0.98, "slowest_magnon_speed_km_per_s": 0.44, "mean_spins_with_what_they_induce_μB": {"V2": 1.0}, "chief_couplings": [{"pair": "V2–V2", "distance_Å": 4.72, "neighbours": 2, "spins": "parallel", "J_meV": 0.5}, {"pair": "V2–V2", "distance_Å": 4.74, "neighbours": 2, "spins": "parallel", "J_meV": 0.44}, {"pair": "V2–V2", "distance_Å": 4.86, "neighbours": 4, "spins": "opposed", "J_meV": -0.09}, {"pair": "V2–V2", "distance_Å": 5.83, "neighbours": 2, "spins": "parallel", "J_meV": -0.03}, {"pair": "V2–V2", "distance_Å": 7.44, "neighbours": 2, "spins": "parallel", "J_meV": 0.03}]}, "structure": {"cell": {"a": 4.739, "b": 8.485, "c": 4.72, "beta": 103.83}, "sites": [["V", "2a", 0, 0, 0], ["V", "2a", 0.4847, 0, 0.4322], ["O", "2a", 0.6998, 0, 0.2054], ["O", "4b", 0.1881, 0.1451, 0.1917], ["F", "2a", 0.1958, 0, 0.696], ["F", "4b", 0.2049, 0.3582, 0.7127]], "relaxed_in": "r²SCAN+U+rVV10 (U = 1 eV on V)", "starting_structure": "a calculated one from the Alexandria database"}, "ground_state": {"method": "r²SCAN+U+rVV10", "program": "dft", "energy_above_hull_meV_per_atom": 77, "magnetic_order": "antiferromagnetic", "kind_of_order_is_decided_in_this_method": false}, "notes_on_the_results": {"notes": ["They are fitted to E = −Σ J e·e over pairs of unit vectors, so a positive J favours parallel spins. There are 7 couplings, out to 7.4 Å, which take in those of longer bonds. Of the couplings, 2 are too small to tell from none, and taken as none. The fit misses the energies by 0.00 meV per spin, where those energies span 2.0 meV per spin.", "All of one atom's couplings add up to: V2 +2.21 meV. In such a sum each counts as positive where it favours this order. In the model, parallel spins lie 0.34 meV per spin above this order, with the structure held.", "In the model this order is stable against every small turn, so no spiral, canting or other order lies lower.", "The remaining notes are on the crystal's structure and ground state.", "The crystal's relaxation began in space group P1 with 8 atoms in the primitive cell, and ended within 0.03 Å of the higher symmetry of space group Cm.", "Another structure of this formula, one from the Materials Project in space group P1, lies 65 meV per atom below the crystal.", "The magnetic order is undecided, since the lowest states are too close to rank with confidence."]}, "run_times": {"this_property": ["r²SCAN+U+rVV10 single point, 6 runs (16 atoms, 48 k-points, spin-polarised): 35 to 43 s each on 4 vCPUs (Intel Xeon), summing to 3.8 min.", "r²SCAN+U+rVV10 single point, 14 runs (spin-polarised): from 15 s (16 atoms, 60 k-points) to 1.9 min (32 atoms, 36 k-points) on 16 vCPUs, summing to 8.8 min.", "UppASD, classical Heisenberg Monte Carlo temperature scan with the model's ground state and spin waves (2 spins and 12 couplings per cell, supercells of some thousands of spins): 28 s on 16 vCPUs (AMD EPYC).", "Together these used 2.7 vCPU-hours."]}}